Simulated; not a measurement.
{"formula": "BaZnCr2O8", "space_group": "R-3", "property": "large polarons", "method": {"name": "r²SCAN, by Fröhlich's model and Feynman's solution of it, from the band masses, the Born charges and the vibrations at Γ", "program": "dft", "known_error": "In our tests on six simple semiconductors and halides, the electrons' coupling lay within 20% of the value that follows from measurements in five (listed by Devreese, arXiv:cond-mat/0004497) and was half of it in CuCl (whose measured phonon we took from memory), and holes, edges of d or f bands and compounds of Pb, Bi or Po weren't tested."}, "notes": ["Masses are in electron masses, at the polar phonons' energy from each band edge, and α is the Fröhlich coupling. The model leaves out short-range forces, which can trap a carrier whatever its α.", "Here k is in the reciprocal vectors of the cell that is given.", "The remaining notes are on the crystal's structure and ground state.", "In a chromate or an alkali metal's vanadate, the gap in r²SCAN can be too wide, as four were by 15 to 23% in our tests."], "structure": {"cell": {"a": 5.033, "c": 21.864}, "sites": [["Ba", "3a", 0, 0, 0], ["Zn", "3b", 0, 0, 0.5], ["Cr", "6c", 0, 0, 0.2437], ["O", "6c", 0, 0, 0.3188], ["O", "18f", 0.0143, 0.3613, 0.8889]], "relaxed_in": "r²SCAN", "starting_structure": "a calculated one from the Alexandria database"}, "values": {"electron_frohlich_coupling": 8.67, "electron_polaron_binding_meV": null, "electron_polaron_mass_m_e": null, "hole_frohlich_coupling": 7.14, "hole_polaron_binding_meV": null, "hole_polaron_mass_m_e": null, "mean_longitudinal_polar_phonon_meV": 38}, "ground_state": {"method": "r²SCAN", "program": "dft", "energy_above_hull_meV_per_atom": 29, "magnetic_order": "none"}, "notes_on_the_results": {"notes": ["ε∞ is 3.96 and ε₀ is 10.1, and 1/ε∞ − 1/ε₀, as a mean over directions, is 0.154. The longitudinal polar modes that screen most lie between 14 and 122 meV. One mean stands for them only roughly.", "Electrons, at a point near k = (0.67, −0.33, 0.07): the conductivity mass is 5.2, and α uses ⟨√m⟩² = 7.5. Summed over the polar modes, α is 8.67, and with a mean phonon of 37 meV the length √(ħ/2mω) is 3.7 Å. The polaron is bound by 407 meV, and its mass is 920. With the band's anisotropy, the coupling adds to the polaron's mass, to first order, as α = 12.46 would in a round band. By direction and band, the masses run from about 2.7 to 500 or more, so one mass stands for them only roughly. The polaron's binding and mass count as no value, since so strongly coupled a carrier may well trap itself and hop, which a large polaron's model doesn't describe.", "Holes, at the zone-boundary point k = (0, 0.5, 1): the conductivity mass is 3.7, and α uses ⟨√m⟩² = 5.1. Summed over the polar modes, α is 7.14, and with a mean phonon of 38 meV the length √(ħ/2mω) is 4.4 Å. The polaron is bound by 314 meV, and its mass is 150. With the band's anisotropy, the coupling adds to the polaron's mass, to first order, as α = 11.35 would in a round band. By direction and band, the masses run from about 1.1 to 25 or more, so one mass stands for them only roughly. The polaron's binding and mass count as no value, since so strongly coupled a carrier may well trap itself and hop, which a large polaron's model doesn't describe. Many carriers would lie further from the edge than the band was followed, so the conductivity mass and the polaron's mass are rough. Another valley at the zone-boundary point k = (0, 0, 1.5), 0.14 eV further from the gap, is left out.", "Each band within 0.12 eV of an edge is calculated out to 0.4 Å⁻¹ from it, and interpolated smoothly between the calculated directions. The conductivity mass is from the carriers' mean squared speed in those bands, by Boltzmann's weights. Their kT is set to two fifths of the phonons' energy, so that a parabolic band's current would be carried at that energy.", "For the coupling and the range of masses, a band is taken as a parabola in each direction, which understates α and the polaron's mass where it flattens further out. Where it doesn't reach the phonons' energy, the parabola is fitted where it comes nearest to that, and is rough. In the coupling, a split-off band counts by its Boltzmann factor at 300 K, or is left out if it's over 0.04 eV away and flat in some direction. A polaron's mass is the conductivity mass times the factor that Feynman's whole solution gives for the ellipsoid that best fits its band."]}, "run_times": {"this_property": ["r²SCAN DFPT Γ-point phonons, permittivity and Born charges with their ground state (12 atoms, 81 k-points, further k-points of its own for the field's response): 21 s on 16 vCPUs (Intel Xeon).", "r²SCAN single point with band energies, 2 runs (12 atoms, 81 k-points): 8 s (bands at 189 k-points) and 12 s (bands at 393 k-points) on 16 vCPUs (Intel Xeon).", "r²SCAN single point with band energies, 4 runs (12 atoms, 81 k-points): from 4 s (bands at 1 k-point) to 10 s (bands at 10 k-points) on 4 vCPUs (Intel Xeon), summing to 27 s.", "Together these used 13 vCPU-minutes."]}}